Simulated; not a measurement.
{"title": "Selective deposition: AlMe₃ [trimethylaluminium] on a layer of the inhibitor aniline on amorphous Al₂O₃ with 7.2 OH per nm²", "layer": {"each_molecule_binds_by": "aniline + OH* → C₆H₆N* + H₂O", "molecules_in_the_full_cell": 5, "molecules_per_nm2": 4.5, "note": "The layer is taken as given here, whether or not it would form and last at a process's temperature."}, "notation": "A star marks what is bound to the surface, and an inhibitor's group is written as its formula in square brackets.", "series": [{"series": "Selective deposition: AlMe₃ [trimethylaluminium] on a layer of aniline on each surface", "what_changes": "the surface"}, {"series": "Selective deposition: each precursor on a layer of aniline on amorphous Al₂O₃ with 7.2 OH per nm²", "what_changes": "the precursor"}, {"series": "Selective deposition: AlMe₃ [trimethylaluminium] on a layer of each inhibitor on amorphous Al₂O₃ with 7.2 OH per nm²", "what_changes": "the inhibitor"}], "method": {"slab": "The slab was cut from a glass that the learned potential PET-MAD-S 1.6 quenched from the melt, and that r²SCAN+rVV10 relaxed to zero stress. Its lower part is held, and carries three split water molecules. That potential placed the water, and annealed the slab, and r²SCAN+rVV10 then chose among several forms. Learned potentials proposed the layer's packing. For this record DFT relaxed all but the 52 held atoms of the slab's 166 (Al₃₆C₃₀H₃₉N₅O₅₆), in a periodic cell of 10.36 by 10.70 Å at 90° (1.11 nm²) that is 32.5 Å high. Those atoms and that height are the full layer's.", "dft": "Plane-wave PAW DFT, with a cutoff of 540 eV (around which the plane waves fade out), the Γ point alone, Gaussian smearing of 0.01 eV and a dipole correction. Each gas is one molecule in a box, at the same cutoff. Structures were converged on r²SCAN+rVV10's own forces, to 0.05 eV/Å, or at worst 0.1, unless a doubt says otherwise, by our optimiser, in which a learned potential only chooses the next point. Each energy is then a single point with a search for lower electronic states, magnetic ones included. The values in HSE06-D3(BJ), optB88-vdW, rev-vdW-DF2 and ωB97M-V are such single points on r²SCAN+rVV10's structures, and not those methods' own minima or saddles.", "search": "The structures were proposed by the potential PET-MAD (PET-MAD-S 1.6, learned from r²SCAN without spin), with D3(BJ) added. For binding, the whole precursor was dropped on the layer from up to 32 starts, and the lowest were briefly annealed with the layer. A reaction's own start counts as bound too, unless the potential's way in to it has a hump that would hinder it. A lower start behind such a hump is noted, or listed as a reaction if it binds by over 1.8 eV. Each search's energies count from the lowest, in DFT, of a few forms of the layer alone, among them any lower one that it had itself made. These reactions were searched, unless a note says otherwise: the sort that is fastest on the clean face and up to two others, at the roomiest places that the layer leaves, and the likeliest of a few sorts of attack on the inhibitor. For each, the precursor was lowered into the layer from up to 32 starts, held with its bonds half made, and annealed. The lowest structures were climbed to saddles, or scanned along those bonds. Where the top was low, the precursor was also drawn back out by stages, to look for a higher point on its way in. DFT then converged the best path's top and its products, but didn't follow the path between them. A saddle has a negative curvature in DFT along the reacting bonds, and may have soft unstable motions besides. Where none was reached, the top is a structure that springs held, without the springs' energy, which can lie above or below the true saddle. Where the way in has a top too, the values are for the one whose free energy at 500 K is estimated to be higher, and each rate takes whichever is higher by its own method and temperature. A second learned potential also annealed some of the best structures, and its structure is used where DFT found that clearly lower. A lower pose or path, or another reaction altogether, may exist.", "states": "All of these are r²SCAN+rVV10's, unless a key names another method. An atom's number is its place in the cell, and a bonded neighbour is any atom within about 1.3 times the sum of the covalent radii, which at a saddle can be a mere contact. Energies count from the surface before the step, with any arriving gas far away. A slab's gap and edges are those of the whole thin slab at its k-points, surface states and underside included, so they aren't the material's own. The dipole is the whole cell's, and is positive where its positive end is on top. The room above a site is the mean distance to the inhibitors' nearest heavy atom from points 1.5, 3 and 4.5 Å above it, each counted up to 6 Å. Positions are those of the precursor and the atoms that hold it, with the vacuum along +z.", "rates": "Rates are by transition-state theory, from each named method's energies on r²SCAN+rVV10's structures, with a value for each temperature. The spread is the range of the methods' logarithms. rev-vdW-DF2 and optB88-vdW are close kin, so their agreement shows little. Gases are ideal, with their translation, rigid rotation, symmetry number and spin. Calculated vibrations are r²SCAN+rVV10's harmonic ones, of the whole molecule and of the surface's light atoms that it engages. A small imaginary one counts as real, and any under 50 cm⁻¹ is raised to that. Estimated vibrations come from a rule of ours, which turns a gas's rigid motions into soft vibrations and is fitted to calculated ones, so their prefactors are only typical ones. On 919 calculated states, most of them outside that fit, it misses the free energy's thermal part by 12% on average (about 13-fold in a rate at 280 °C), and by far more with bulky ligands, so it's shifted to match a like calculated state where there is one. For a bulky precursor that is bonded or reacting on an insulator's layer, that shift instead comes from fits of ours to how tightly its structure is held, made on about 4,000 calculated states. With each face left out in turn, they miss those states' thermal part by 5% on average (about threefold in a rate at 250 °C). They're less sure in the most crowded states, and at a top that is no saddle. Every site is taken to cover 0.2 nm², to match the calculated one, to ignore its neighbours and to trap each molecule that strikes it while it's empty. Desorption follows from that by detailed balance. “At once” marks a constant over kT/h, about 10¹³ s⁻¹, where this theory fails and no spread is given. A reaction's rate is how fast an unreacted site is converted for good, if that were its only reaction. A product can fall back until its by-product leaves, or until a further step uses it up, which is assumed to take a second. Only the time that a site spends unreacted is counted, so a rate can exceed that step's. The rate includes the wait for a molecule, so it can't exceed the collisions, and methods that all reach that limit may still differ on the barrier. Tunnelling, other conformers and a weakly bound molecule's free gliding are left out, so the spread isn't the whole error. These are single steps on an ideal face, and not rates of growth."}, "known_errors": ["This method's transition states missed our check against measurements: r²SCAN+rVV10 put 18 of 19, mostly of small molecules on silicon and metals, lower against the gas than experiments do, and was off by 0.38 eV on average (76% of their mean size, or 3.7 decades in a rate at 250 °C), and rev-vdW-DF2 by 0.30 eV (59%). A second check judged r²SCAN+rVV10's mean errors by pass marks that we fixed beforehand. Its measurements are mostly of small molecules, and its desorptions mostly of weakly bound ones, near 200 K. The 55 free-energy barriers to desorption from metals were 22% off, mostly too high, which passes, but is no better than guessing one value for all (rev-vdW-DF2 was 30% off, mostly too low, and misses). Without Au and Ag r²SCAN+rVV10's error is 32%, which would miss. The 31 on bare oxides and graphite were 18% off, which passes (rev-vdW-DF2 was 29% off, and misses). The 20 prefactors of desorption were 1.5 decades off, mostly too high, which only just passes, but is no better than guessing one value for all. The 16 free-energy barriers to a first reaction on metals were 26% off, mostly too low, which misses (rev-vdW-DF2 was 26% off, mostly too low, and misses). The 14 free-energy barriers to a layer's decomposition on metals were 51% off, mostly too high, which misses, and is no better than guessing one value for all (rev-vdW-DF2 was 50% off, and misses). The worst was four times too high, in a perfect layer that left its fragments no free site, and 3 more layers gave no value. The 10 chances that a precursor reacts at a collision were 4.2 decades off, too high in 8, which misses, and is no better than guessing one value for all (rev-vdW-DF2 was 4.0 decades off, too high in 8, and misses). About half of those references are our estimates from the dose that saturates a face, whereas the calculation is for its best site. The 12 chances that H₂ or CH₄ reacts at a collision with a metal were 1.6 decades off, too high in 12, which passes (rev-vdW-DF2 was 1.0 decades off, too high in 10, and passes). The 43 full layers' densities were 27% off, which misses. On metals the outcome was right for 42 of 43 molecules that react on heating, and 18 of 27 that leave whole, which misses. Another 5 of its slowest cases hadn't ended. No rate was checked for a precursor of Mo, Ru or Hf, on a native oxide, or for any precursor on a layer.", "The layer is one packing in a small periodic cell, on an ideal slab, and a missing molecule repeats in every cell. A real layer has a range of gaps, and boundaries and dirt, and can spread aside to make room. A co-reactant can also change it, as by hydrolysing a silane's remaining ligands. So these numbers don't say whether a real film grows. No barrier in a layer has been checked against a measurement.", "Forty cases on layers were searched again, from another seed and with twice the effort. In r²SCAN+rVV10, 76 bound states moved by 0.06 eV on average (5% of the binding), and three were lower by 0.2 to 0.9 eV. 126 reactions' tops moved by 0.15 eV (13% of their mean distance from the gas's level): 12 were lower by 0.2 to 1.3 eV, and 14 higher by 0.2 to 1.0. So the fastest rate at 250 °C moved over a hundredfold on 17 of 75 faces. Both searches share their potentials and their rules for sites, and can miss the same path.", "Outside the rates, energies are electronic ones, extrapolated to no smearing, with no zero-point, thermal or entropy terms and no spin–orbit coupling. They hold for this slab and coverage, and the slab's size wasn't varied for this case.", "These are calculated steps on ideal slabs, and no forecast of whether or where a film grows, even where the methods agree. A rule that we built on such steps called 22 of 50 published cases of selective deposition rightly (44%), where always saying “no selectivity” gets 25.", "The Al₂O₃ slab isn't in its lowest form. The values here count from the slab as it was prepared, unless they say otherwise."], "doubts": ["This is one patch of 1.1 nm² of one glass, whose sites differ from each other and from other patches'."], "on_the_full_layer": {"the_layer_alone": {"room_above_the_roomiest_site_Å": 2.6, "gap_eV": {"r²SCAN+rVV10": 2.14, "HSE06-D3(BJ)": 2.75}, "band_edges_from_the_vacuum_eV": {"r²SCAN+rVV10": {"highest_filled": -4.69, "lowest_empty": -2.55}, "HSE06-D3(BJ)": {"highest_filled": -5.05, "lowest_empty": -2.3}}, "dipole_e_Å": -0.52}, "binding": {"value": {"quantity": "adsorption energy of the whole precursor, which is negative where it binds", "eV": {"r²SCAN+rVV10": -0.5, "HSE06-D3(BJ)": -0.51, "optB88-vdW": -0.53, "rev-vdW-DF2": -0.38, "ωB97M-V": -0.52}, "agreement": "The slab's 5 methods with dispersion agree on the sign, and span 0.15 eV, or 30% of r²SCAN+rVV10's value."}, "held_by": "bonding of its Al to an inhibitor's C", "shortest_distances_Å": {"its Al to an inhibitor's C": 2.53}, "height_of_its_Al_above_the_undisturbed_layer's_highest_heavy_atom_Å": 2.0, "bader_charge_of_the_bound_molecule_e": -0.02}, "reactions": [{"sort": "exchange of its Me with the face's O–H", "equation": "O–H* + AlMe₃ → O–AlMe₂* + CH₄"}, {"sort": "scission of its Al–Me bond", "equation": "AlMe₃ → AlMe₂* + Me*"}, {"sort": "an attack at the inhibitor's own N–H", "equation": "[C₆H₅N]H* + AlMe₃ → [C₆H₅N]AlMe₂* + CH₄"}], "rates": {"celsius": [150, 250, 350], "gas_pressure_Pa": 10, "log10_collisions_with_a_site_per_second": [4.5, 4.4, 4.4], "the_whole_molecule": {"vibrations": "estimated", "entropy_of_adsorption_J_per_mol_K_at_250_C_and_1_bar": -178, "desorption": {"log10_rate_constant_per_second": {"r²SCAN+rVV10": ["at once", "at once", "at once"], "rev-vdW-DF2": ["at once", "at once", "at once"], "optB88-vdW": [12.6, "at once", "at once"], "HSE06-D3(BJ)": [12.9, "at once", "at once"], "ωB97M-V": [12.7, "at once", "at once"]}}, "log10_share_of_sites_taken_if_it_did_not_react": {"r²SCAN+rVV10": [-8.5, -9.5, -10.1], "rev-vdW-DF2": [-10.0, -10.6, -11.0], "optB88-vdW": [-8.1, -9.1, -9.8], "HSE06-D3(BJ)": [-8.4, -9.3, -10.0], "ωB97M-V": [-8.2, -9.2, -9.9], "spread": [1.9, 1.5, 1.2]}}, "reactions": [{"equation": "O–H* + AlMe₃ → O–AlMe₂* + CH₄"}, {"equation": "AlMe₃ → AlMe₂* + Me*"}, {"equation": "[C₆H₅N]H* + AlMe₃ → [C₆H₅N]AlMe₂* + CH₄, where the inhibitor's group is in square brackets", "vibrations": "estimated", "over_its_transition_state_from_the_bound_molecule": {"log10_prefactor_per_second_at_250_C": 9.8, "log10_rate_constant_per_second": {"r²SCAN+rVV10": [-12.8, -8.5, -5.6], "rev-vdW-DF2": [-14.2, -9.6, -6.5], "optB88-vdW": [-14.4, -9.8, -6.6], "HSE06-D3(BJ)": [-13.9, -9.4, -6.3], "ωB97M-V": [-12.5, -8.3, -5.3], "spread": [1.9, 1.5, 1.3]}}, "log10_rate_per_site_per_second_if_it_were_the_only_reaction": {"r²SCAN+rVV10": [-21.4, -18.0, -15.6], "rev-vdW-DF2": [-24.2, -20.2, -17.5], "optB88-vdW": [-22.5, -18.9, -16.4], "HSE06-D3(BJ)": [-22.3, -18.7, -16.2], "ωB97M-V": [-20.7, -17.5, -15.2], "spread": [3.5, 2.7, 2.3]}}]}}, "on_the_layer_with_one_molecule_missing": {"the_layer_alone": {"room_above_the_roomiest_site_Å": 3.0, "gap_eV": {"r²SCAN+rVV10": 2.18, "HSE06-D3(BJ)": 2.79}, "band_edges_from_the_vacuum_eV": {"r²SCAN+rVV10": {"highest_filled": -4.77, "lowest_empty": -2.59}, "HSE06-D3(BJ)": {"highest_filled": -5.15, "lowest_empty": -2.36}}, "dipole_e_Å": -0.55}, "binding": {"value": {"quantity": "adsorption energy of the whole precursor, which is negative where it binds", "eV": {"r²SCAN+rVV10": -1.01, "HSE06-D3(BJ)": -0.99, "optB88-vdW": -1.08, "rev-vdW-DF2": -0.85, "ωB97M-V": -1.1}, "agreement": "The slab's 5 methods with dispersion agree on the sign, and span 0.25 eV, or 25% of r²SCAN+rVV10's value."}, "held_by": "no bond or hydrogen bond, going by distances", "shortest_distances_Å": {"its Al to an inhibitor's C": 2.77}, "height_of_its_Al_above_the_undisturbed_layer's_highest_heavy_atom_Å": -0.7, "bader_charge_of_the_bound_molecule_e": -0.01}, "reactions": [{"sort": "exchange of its Me with the face's O–H", "equation": "O–H* + AlMe₃ → O–AlMe₂* + CH₄"}, {"sort": "scission of its Al–Me bond", "equation": "AlMe₃ → AlMe₂* + Me*", "outcome": "DFT converged a saddle, which in the learned potential leads from the whole precursor to the products. On the way in between the inhibitors, the potential found no hump that lay above both its own top of the reaction and a level 1.1 eV under the gas.", "values": [{"quantity": "energy of the saddle, from the layer and the gas apart", "eV": {"r²SCAN+rVV10": -0.53, "HSE06-D3(BJ)": -0.57, "optB88-vdW": -0.61, "rev-vdW-DF2": -0.41, "ωB97M-V": -0.72}, "agreement": "The slab's 5 methods with dispersion agree on the sign, and span 0.31 eV, or 58% of r²SCAN+rVV10's value."}, {"quantity": "barrier, from the bound precursor to the saddle", "eV": {"r²SCAN+rVV10": 0.48, "HSE06-D3(BJ)": 0.42, "optB88-vdW": 0.47, "rev-vdW-DF2": 0.43, "ωB97M-V": 0.38}, "agreement": "The slab's 5 methods with dispersion span 0.10 eV, or 21% of r²SCAN+rVV10's value."}, {"quantity": "that top less the same reaction's on the clean face, each from its own reactants apart, in its own cell and at its own best site, which needn't be the same one", "eV": {"r²SCAN+rVV10": 0.76, "HSE06-D3(BJ)": 0.76, "optB88-vdW": 0.57, "rev-vdW-DF2": 0.63, "ωB97M-V": 0.56}, "agreement": "The slab's 5 methods with dispersion agree on the sign, and span 0.20 eV, or 26% of r²SCAN+rVV10's value."}, {"quantity": "reaction energy with all the products on the surface, from the layer and the gas apart", "eV": {"r²SCAN+rVV10": -1.19, "HSE06-D3(BJ)": -1.22, "optB88-vdW": -1.26, "rev-vdW-DF2": -1.06, "ωB97M-V": -1.44}, "agreement": "The slab's 5 methods with dispersion agree on the sign, and span 0.38 eV, or 32% of r²SCAN+rVV10's value."}], "states": [{"state": "the reaction's top", "energy_eV": -0.53, "lengths_Å": {"Al156–O90": 2.43, "C161–Al89": 1.99, "Al156–C161": 2.6, "O90–Al89": 1.85}, "height_of_its_Al_above_the_undisturbed_layer's_highest_heavy_atom_Å": -2.7, "bonded_neighbours_Å": {"Al89": "O90 1.85, O71 1.87, O81 1.93, O78 2.02, C161 1.99, Al156 3.05", "O90": "Al75 1.81, Al89 1.85, Al54 1.95", "Al156": "C157 1.93, C165 1.97, N104 2.03, Al89 3.05", "C161": "H162 1.09, H164 1.09, H163 1.10, Al89 1.99"}, "bader_charges_e": {"Al89": 2.56, "O90": -1.74, "Al156": 2.4, "C161": -0.82}, "gap_eV": {"r²SCAN+rVV10": 2.45, "HSE06-D3(BJ)": 3.11}, "dipole_e_Å": -0.34}, {"state": "the products on the surface", "energy_eV": -1.19, "lengths_Å": {"Al156–O90": 1.98, "C161–Al89": 1.95, "Al156–C161": 3.58, "O90–Al89": 1.94}, "height_of_its_Al_above_the_undisturbed_layer's_highest_heavy_atom_Å": -3.4, "other_changes_among_the_surface's_own_bonds": "O56–Al89 parted", "bonded_neighbours_Å": {"Al89": "O81 1.90, O90 1.94, O71 1.94, O78 1.99, C161 1.95", "O90": "Al75 1.88, Al89 1.94, Al156 1.98, Al54 2.05", "Al156": "C157 1.96, C165 1.97, O90 1.98, O71 2.33, N104 2.11", "C161": "H162 1.08, H164 1.09, H163 1.10, Al89 1.95"}, "bader_charges_e": {"Al89": 2.54, "O90": -1.74, "Al156": 2.44, "C161": -0.71}, "gap_eV": {"r²SCAN+rVV10": 2.37, "HSE06-D3(BJ)": 3.03}, "dipole_e_Å": -0.44}]}, {"sort": "an attack at the inhibitor's own N–H", "equation": "[C₆H₅N]H* + AlMe₃ → [C₆H₅N]AlMe₂* + CH₄"}], "rates": {"celsius": [150, 250, 350], "gas_pressure_Pa": 10, "log10_collisions_with_a_site_per_second": [4.5, 4.4, 4.4], "the_whole_molecule": {"vibrations": "estimated", "entropy_of_adsorption_J_per_mol_K_at_250_C_and_1_bar": -147, "desorption": {"log10_prefactor_per_second_at_250_C": 15.9, "arrhenius_activation_energy_eV_at_250_C": {"r²SCAN+rVV10": 0.9, "rev-vdW-DF2": 0.73, "optB88-vdW": 0.96, "HSE06-D3(BJ)": 0.87, "ωB97M-V": 0.99}, "log10_rate_constant_per_second": {"r²SCAN+rVV10": [5.2, 7.3, 8.6], "rev-vdW-DF2": [7.1, 8.8, 9.9], "optB88-vdW": [4.4, 6.6, 8.1], "HSE06-D3(BJ)": [5.4, 7.5, 8.8], "ωB97M-V": [4.1, 6.3, 7.9], "spread": [3.0, 2.5, 2.0]}}, "log10_share_of_sites_taken_if_it_did_not_react": {"r²SCAN+rVV10": [-0.8, -2.8, -4.2], "rev-vdW-DF2": [-2.7, -4.4, -5.6], "optB88-vdW": [-0.3, -2.2, -3.7], "HSE06-D3(BJ)": [-1.0, -3.0, -4.4], "ωB97M-V": [-0.1, -1.9, -3.5], "spread": [2.6, 2.5, 2.1]}}, "reactions": [{"equation": "O–H* + AlMe₃ → O–AlMe₂* + CH₄"}, {"equation": "AlMe₃ → AlMe₂* + Me*", "note": "By r²SCAN+rVV10 at 150 °C its product mostly falls back, so its rate rests on the assumed further step, and would be higher if that is quicker.", "vibrations": "calculated and estimated", "over_its_transition_state_from_the_bound_molecule": {"log10_prefactor_per_second_at_250_C": 8.5, "log10_rate_constant_per_second": {"r²SCAN+rVV10": [2.6, 3.7, 4.5], "rev-vdW-DF2": [3.1, 4.1, 4.8], "optB88-vdW": [2.7, 3.8, 4.6], "HSE06-D3(BJ)": [3.3, 4.3, 4.9], "ωB97M-V": [3.7, 4.6, 5.3], "spread": [1.1, 0.9, 0.8]}}, "log10_rate_per_site_per_second_if_it_were_the_only_reaction": {"r²SCAN+rVV10": [-3.7, -6.0, -7.7], "rev-vdW-DF2": [-5.2, -7.4, -8.8], "optB88-vdW": [-3.1, -5.4, -7.1], "HSE06-D3(BJ)": [-3.3, -5.8, -7.5], "ωB97M-V": [-1.1, -3.6, -5.7], "spread": [4.1, 3.8, 3.1]}}, {"equation": "[C₆H₅N]H* + AlMe₃ → [C₆H₅N]AlMe₂* + CH₄, where the inhibitor's group is in square brackets", "vibrations": "calculated and estimated", "over_its_transition_state_from_the_bound_molecule": {"log10_prefactor_per_second_at_250_C": 9.2, "arrhenius_activation_energy_eV_at_250_C": {"r²SCAN+rVV10": 0.88, "rev-vdW-DF2": 0.85, "optB88-vdW": 0.9, "HSE06-D3(BJ)": 0.91, "ωB97M-V": 1.04}, "log10_rate_constant_per_second": {"r²SCAN+rVV10": [-1.3, 0.7, 2.1], "rev-vdW-DF2": [-1.0, 1.0, 2.3], "optB88-vdW": [-1.5, 0.5, 1.9], "HSE06-D3(BJ)": [-1.6, 0.5, 1.9], "ωB97M-V": [-3.2, -0.9, 0.8], "spread": [2.2, 1.9, 1.5]}}, "log10_reverse_rate_constant_per_second": {"r²SCAN+rVV10": [-0.6, 1.9, 3.6], "rev-vdW-DF2": [-0.3, 2.2, 3.8], "optB88-vdW": [-1.1, 1.5, 3.3], "HSE06-D3(BJ)": [-0.3, 2.2, 3.8], "ωB97M-V": [-2.6, 0.3, 2.3], "spread": [2.3, 1.9, 1.5]}, "log10_chance_that_a_colliding_molecule_reacts_before_it_leaves": {"r²SCAN+rVV10": [-6.5, -6.5, -6.5], "rev-vdW-DF2": [-8.1, -7.9, -7.7], "optB88-vdW": [-5.9, -6.0, -6.1], "HSE06-D3(BJ)": [-7.1, -7.0, -6.9], "ωB97M-V": [-7.3, -7.2, -7.1], "spread": [2.2, 1.9, 1.6]}, "log10_rate_per_site_per_second_if_it_were_the_only_reaction": {"r²SCAN+rVV10": [-2.1, -2.1, -2.1], "rev-vdW-DF2": [-3.6, -3.4, -3.3], "optB88-vdW": [-1.7, -1.6, -1.7], "HSE06-D3(BJ)": [-2.6, -2.6, -2.5], "ωB97M-V": [-3.4, -2.8, -2.7], "spread": [1.9, 1.8, 1.6]}}]}}, "run_times": ["annealing of the layer with the learned potential PET-MAD and D3(BJ), 2 runs (155 to 166 atoms): 457 to 571 s each on 16 vCPUs (AMD EPYC).", "search for the precursor's poses on the layer with the learned potential PET-MAD and D3(BJ), 2 runs (168 to 179 atoms): 906 to 1,476 s each on 16 vCPUs (AMD EPYC).", "search for the precursor's reaction in the layer with the learned potential PET-MAD and D3(BJ), 6 runs (168 to 179 atoms): 2,460 to 3,370 s each on 16 vCPUs (AMD EPYC).", "r²SCAN+rVV10 relaxation of a molecule in the DFT code, with the learned potential PET-MAD choosing the steps, 2 runs (5 to 13 atoms): 16 to 27 s each on 8 vCPUs (AMD EPYC).", "r²SCAN+rVV10 single point of a molecule in the DFT code, with a search for lower electronic states, 2 runs (5 to 13 atoms): 23 to 25 s each on 8 vCPUs (AMD EPYC).", "r²SCAN+rVV10 relaxation, with the learned potential PET-MAD choosing the steps, 21 runs (155 to 179 atoms): 28 to 280 s each on 16 vCPUs (AMD EPYC, Intel Xeon).", "anneals by molecular dynamics, and relaxations with a learned potential, and not DFT, 10 runs (168 to 179 atoms): 130 to 191 s each on one shared H100.", "r²SCAN+rVV10 single point, with a search for lower electronic states, 20 runs (155 to 179 atoms): 63 to 381 s each on 16 vCPUs (AMD EPYC, Intel Xeon).", "r²SCAN+rVV10 search for a saddle in the DFT code, with the learned potential PET-MAD choosing the steps, 6 runs (168 to 179 atoms): 71 to 264 s each on 16 vCPUs (AMD EPYC, Intel Xeon).", "rev-vdW-DF2 single point, with a search for lower electronic states, 2 runs (155 to 166 atoms): 59 to 81 s each on 16 vCPUs (AMD EPYC, Intel Xeon).", "optB88-vdW single point, with a search for lower electronic states, 2 runs (155 to 166 atoms): 40 to 77 s each on 16 vCPUs (AMD EPYC).", "HSE06-D3(BJ) single point, with a search for lower electronic states (166 atoms): 16 s on one H200.", "ωB97M-V single point, with a search for lower electronic states (166 atoms): 27 s on one H200.", "rev-vdW-DF2 single point of a molecule in the DFT code, with a search for lower electronic states, 2 runs (5 to 13 atoms): 16 to 20 s each on 8 vCPUs (AMD EPYC).", "optB88-vdW single point of a molecule in the DFT code, with a search for lower electronic states, 2 runs (5 to 13 atoms): 17 to 19 s each on 8 vCPUs (AMD EPYC).", "HSE06-D3(BJ) single point of a molecule in the DFT code, with a search for lower electronic states, 2 runs (5 to 13 atoms): 14 to 24 s each on 8 vCPUs (AMD EPYC).", "ωB97M-V single point of a molecule in the DFT code, with a search for lower electronic states, 2 runs (5 to 13 atoms): 57 to 60 s each on 8 vCPUs (AMD EPYC).", "rev-vdW-DF2 single points on 9 structures in the DFT code, with a search for lower electronic states, 2 runs (168 to 179 atoms): 514 to 670 s each on 16 vCPUs (Intel Xeon).", "optB88-vdW single points on 9 structures in the DFT code, with a search for lower electronic states, 2 runs (168 to 179 atoms): 332 to 405 s each on 16 vCPUs (AMD EPYC).", "HSE06-D3(BJ) single points on 9 structures in the DFT code, with a search for lower electronic states (179 atoms): 165 s on one H100.", "ωB97M-V single points on 9 structures in the DFT code, with a search for lower electronic states (179 atoms): 275 s on one H100.", "r²SCAN+rVV10 force constants by finite differences in the DFT code, 12 runs (155 to 179 atoms): 119 to 1,288 s each on 16 vCPUs (AMD EPYC, Intel Xeon).", "r²SCAN+rVV10 force constants by finite differences in the DFT code (13 atoms): 360 s on 8 vCPUs (AMD EPYC).", "HSE06-D3(BJ) single point, with a search for lower electronic states (155 atoms): 156 s on 16 vCPUs (AMD EPYC).", "ωB97M-V single point, with a search for lower electronic states (155 atoms): 2,243 s on 16 vCPUs (Intel Xeon).", "HSE06-D3(BJ) single points on 9 structures in the DFT code, with a search for lower electronic states (168 atoms): 1,410 s on 16 vCPUs (AMD EPYC).", "ωB97M-V single points on 9 structures in the DFT code, with a search for lower electronic states (168 atoms): 15,442 s on 16 vCPUs (Intel Xeon)."]}